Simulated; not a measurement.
{"formula": "Rb3LaTb2Se6", "space_group": "C2/m", "property": "band gap", "method": {"name": "HSE06, without phonons or spin–orbit coupling", "program": "our DFT code", "known_error": "In our tests on six semiconductors with 4f electrons in the core, HSE06's gap was narrower than the measured one, mostly an edge of absorption, by 0.35 eV on average and by up to 0.6."}, "notes": ["HSE06's band edges were sought on its k-mesh, at points where the ground state's bands lie at or near their edges, and where its own levels pointed to a narrower gap. So a place that symmetry doesn't fix is usually taken from those bands, and is only rough.", "Real 4f levels can lie within the gap, and absorb light below it.", "Coordinates of k are in the reciprocal axes of the conventional cell.", "The remaining notes are on the crystal's structure and ground state.", "Tb is calculated as trivalent, with its 4f electrons held in the core, so their moment and levels are left out. Its PAW file is pslibrary's, regenerated with an added f projector that was set by agreement with VASP."], "structure": {"cell": {"a": 7.421, "b": 12.857, "c": 8.275, "beta": 107.42}, "sites": [["Rb", "2a", 0, 0, 0], ["Rb", "4g", 0, 0.3357, 0], ["La", "2d", 0, 0.5, 0.5], ["Tb", "4h", 0, 0.1669, 0.5], ["Se", "4i", 0.2219, 0, 0.6996], ["Se", "8j", 0.2392, 0.3277, 0.7005]], "relaxed_in": "r²SCAN+rVV10", "starting_structure": "a calculated one from the Alexandria database"}, "values": {"band_gap_eV": 2.8, "gap_type": "indirect", "valence_top_at": "Γ", "conduction_bottom_at": "zone-boundary point k = (0, 1, 0)", "least_direct_gap_eV": 3.2, "least_direct_gap_at": "near k = (0.5, 0.39, −0.47)"}, "ground_state": {"method": "r²SCAN+rVV10", "program": "our DFT code", "energy_above_hull_meV_per_atom": 5, "band_gap_eV": 2.35, "magnetic_order_without_4f_moments": "none"}, "run_times": {"this_property": ["Our DFT code, HSE06 single point with band energies (12 atoms, 3×3×3 k-mesh, bands at 6 k-points): 3.3 min on 16 vCPUs (Intel Xeon)."]}}